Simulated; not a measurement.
{"property": "cleavage", "host": "NiSi", "host_structure": "MnP-type", "plane": "(0 1 1)", "series": ["The cleavage of MnP-type NiSi", "The cleavage of MnP-type crystals on (0 1 1)"], "definition": "The work of separation is the energy to part the crystal at a cut, per unit area, and so is the sum of the two new faces' energies. The rigid one moves the two sides apart with no atom relaxed, and the traction is its slope with the opening. The cut is the one with the lowest relaxed work that was found in the plane's own cell, and the lowest work also counts any wider cell that was searched. Griffith's toughness is the stress intensity at which a sharp mode-I crack on this plane releases the lowest work, by anisotropic elasticity in plane strain. It is given as a range over the directions of the crack's front. It leaves out lattice trapping and plastic flow, so a ductile metal's real toughness is far higher. The z axis is the plane's normal, so a slab's upper face is (0 1 1).", "method": "r²SCAN in VASP 6.6.1 (a patched build), on 48 atoms that are 17.2 Å thick, in a cell of 5.11 × 6.49 Å, with about 12.5 Å of vacuum once they're apart. The learned potential PET-MAD ranked 21 cuts of the plane's own cell, and searched the lowest for other forms, in 160 relaxations from shakes and bursts of heat. No wider cell was searched. r²SCAN then relaxed the starts that are listed, and every value and structure here is DFT's. No atom was added or removed, and a reconstruction of a longer period would be missed. Proposed forms in which a layer peels off were left out, since in a metastable crystal they begin another phase. So were clean faces on which the search's heat or hard shakes had put an atom on another element's site, or sunk one metal below another, which takes diffusion. The slab's middle, with 12 of its atoms, was held as in the crystal. The rest was relaxed on 16 k-points, and the energy is on 48 k-points, with Methfessel–Paxton smearing of 0.2 eV and, where its faces differ, a dipole correction. A relaxation had that only if the slab has a gap and its two vacuum levels differ by over 1 eV. The closed cell has the same points in the plane, and its cut was opened by lengthening its third vector, with fewer points along that as it opens, which can move the curve's tail by up to 3% of the work. All values are from plane waves to 600 eV and the PAW datasets Ni_sv_GW and Si. Stresses were corrected for the basis's Pulay stress. Moments, parallel on each face, were tried on any d elements among the atoms that lose bonds. A magnetic state is given if it's over 4 meV lower, so where moments are just setting in, a traction can be too high by a few per cent of the peak. PBEsol, RPBE and r²SCAN+rVV10 repeated the key energies, and the traction at r²SCAN's peak, as single points on its structures, strained to their own lattices, but for r²SCAN+rVV10, which is on r²SCAN's. The other functionals had the starting moments of r²SCAN's magnetic states, and tried no others. Bader's charges are from critic2. Neighbours are listed out to 2.76 Å, or to 1.22 times the nearest one's distance if that is more, and gaps are those on the k-mesh. There is no spin–orbit coupling, zero-point motion or temperature.", "known_errors": "The main method missed its check against published measurements, most of them taken from abstracts or at second hand: Griffith's toughness was off by 64% (1.3 MPa√m) at the median of 12 measured planes of metallic crystals, and too low in 9, as plastic flow adds to the real one, and the order was right in 60% of the pairs whose measurements differ by over 30%. The plane of lowest toughness was one that is seen to cleave most readily in 36 of 47 crystals. In a sample of planes, a finer k-mesh or a thicker slab moved the work by under 1%, but by 3% where a face reconstructs deeply. Single points in a second code, our DFT code, on the same structures gave most works within 2%, and all within about 4%. With dispersion a slab still attracts its images: twice the vacuum raised such functionals' works by up to 0.013 J/m², which is 3% of a layered crystal's. A harder search of the wider cells was then added wherever a wider form competes, except in metallic elements, but such a plane may have a still lower one. The traction is that of the cut of the lowest rigid work, and on the learned potential another cut's peak is over 10% lower in 4% of planes.", "rigid_work_of_separation_J_per_m2": {"r2SCAN": 3.78, "PBEsol": 4.04, "RPBE": 3.01, "r2SCAN+rVV10": 4.33}, "relaxed_work_of_separation_J_per_m2": {"r2SCAN": 3.46, "PBEsol": 3.78, "RPBE": 2.75, "r2SCAN+rVV10": 4.01}, "agreement_on_the_lowest_work": "The methods span 1.26 J/m², or 36% of their mean size.", "peak_traction_GPa": {"r2SCAN": 28.3, "PBEsol": 29.3, "RPBE": 24.1, "r2SCAN+rVV10": 29.6}, "agreement_on_the_traction": "The methods span 5.5 GPa, or 20% of their mean size.", "opening_at_the_peak_r2SCAN_ang": 0.51, "Griffith_toughness_r2SCAN_MPa_sqrt_m": [0.86, 0.98], "stiffness_along_the_normal_r2SCAN_GPa": 304, "cut": {"bonds_broken_in_the_cell": "4 Ni–Si of 2.30 Å, 4 Ni–Si of 2.39 Å, 2 Si–Si of 2.65 Å, 2 Ni–Ni of 2.69 Å", "outermost_atoms": "2 Si on both faces", "gap_between_its_atomic_planes_ang": 0.95, "bonds_broken_per_nm2": 36.2, "rigid_work_per_broken_bond_r2SCAN_eV": 0.65}, "perfect_crystal_r2SCAN": {"space_group": "Pnma (62)", "conventional_cell_to_which_the_indices_refer": {"a_ang": 5.11, "b_ang": 3.347, "c_ang": 5.561}, "atoms": [{"element": "Si", "neighbours_ang": "1 Ni at 2.264, 2 Ni at 2.304, 1 Ni at 2.363, 2 Ni at 2.389, 2 Si at 2.646", "bader_charge_e": 0.56}, {"element": "Ni", "neighbours_ang": "1 Si at 2.264, 2 Si at 2.304, 1 Si at 2.363, 2 Si at 2.389, 2 Ni at 2.644, 2 Ni at 2.686", "bader_charge_e": -0.56}]}, "rigid_opening_r2SCAN": {"columns": ["opening_ang", "energy_J_per_m2", "traction_GPa"], "rows": ["0 | 0.0 | -0.35", "0.15 | 0.131 | 16.3", "0.3 | 0.444 | 24.6", "0.45 | 0.842 | 28.1", "0.51 | 1.01 | 28.3", "0.6 | 1.262 | 27.8", "0.8 | 1.788 | 24.4", "1.05 | 2.335 | 19.0", "1.4 | 2.87 | 12.0", "1.9 | 3.297 | 6.38", "2.6 | 3.573 | 3.0", "3.6 | 3.725 | 0.72", "apart | 3.778 | –"]}, "starts_on_the_coarser_mesh_r2SCAN": [{"start": "the rigid cut", "work_J_per_m2": 3.46}, {"start": "the rigid cut", "cut": {"bonds_broken_in_the_cell": "1 Ni–Si of 2.26 Å, 4 Ni–Si of 2.30 Å, 1 Ni–Si of 2.36 Å, 4 Ni–Si of 2.39 Å, 2 Si–Si of 2.65 Å, 2 Ni–Ni of 2.69 Å", "outermost_atoms": "1 Si on both faces", "shape": "it shares one atomic plane's atoms between the sides"}, "work_J_per_m2": 4.0}, {"start": "a shake of the best", "work_J_per_m2": 3.46, "ended": "as the one given"}], "relaxed_slab_r2SCAN": {"work_function_eV": 4.78, "outermost_atoms_of_either_face": [{"element": "Si", "depth_ang": 0.0, "moved_outwards_ang": -0.13, "moved_sideways_ang": 0.33, "neighbours_ang": "2 Ni at 2.266, 1 Ni at 2.318, 1 Ni at 2.334, 1 Si at 2.493", "bader_charge_e": 0.42}, {"element": "Si", "depth_ang": 0.0, "moved_outwards_ang": -0.13, "moved_sideways_ang": 0.34, "neighbours_ang": "2 Ni at 2.267, 1 Ni at 2.318, 1 Ni at 2.336, 1 Si at 2.490", "bader_charge_e": 0.41}, {"element": "Ni", "depth_ang": 0.78, "moved_outwards_ang": -0.13, "moved_sideways_ang": 0.33, "neighbours_ang": "1 Si at 2.237, 2 Si at 2.266, 1 Si at 2.285, 1 Si at 2.353, 1 Ni at 2.572, 1 Ni at 2.624, 1 Ni at 2.716", "bader_charge_e": -0.58}, {"element": "Ni", "depth_ang": 0.79, "moved_outwards_ang": -0.13, "moved_sideways_ang": 0.33, "neighbours_ang": "1 Si at 2.241, 2 Si at 2.267, 1 Si at 2.280, 1 Si at 2.349, 1 Ni at 2.573, 1 Ni at 2.624, 1 Ni at 2.713", "bader_charge_e": -0.58}, {"element": "Ni", "depth_ang": 1.03, "moved_outwards_ang": -0.02, "moved_sideways_ang": 0.28, "neighbours_ang": "1 Si at 2.252, 1 Si at 2.287, 2 Si at 2.322, 1 Si at 2.334, 1 Ni at 2.573, 1 Ni at 2.624, 1 Ni at 2.713", "bader_charge_e": -0.47}], "structure": {"cell_ang": [[5.11, 0.0, 0.0], [0.0, 6.49, 0.0], [0.0, 0.0, 28.8]], "atoms_ang": ["Si -4.219 0.358 6.376", "Si -3.407 3.603 6.374", "Ni 0.023 -1.583 7.158", "Ni -2.539 1.662 7.161", "Ni -5.022 2.295 7.400", "Ni -2.607 -0.950 7.405", "Si -0.916 0.361 8.094", "Si -1.607 -2.884 8.093", "Si -4.160 -1.120 9.140", "Si -3.485 2.125 9.139", "Ni -0.036 -3.054 9.924", "Ni -2.504 0.191 9.926", "Ni -5.076 0.771 10.223", "Ni -2.577 -2.473 10.220", "Si -0.907 -1.166 11.021", "Si -1.638 -4.410 11.021", "Si -4.181 -2.769 11.984", "Si -3.479 0.477 11.984", "Ni -0.040 -4.709 12.765", "Ni -2.515 -1.463 12.765", "Ni -5.069 -0.880 13.117", "Ni -2.595 -4.125 13.117", "Si -0.913 -2.827 13.898", "Si -1.642 -6.073 13.898", "Si -4.197 -4.488 14.852", "Si -3.468 -1.242 14.852", "Ni -0.040 -6.435 15.633", "Ni -2.515 -3.190 15.633", "Ni -5.069 -2.606 15.984", "Ni -2.595 -5.852 15.984", "Si -0.929 -4.546 16.765", "Si -1.630 -7.792 16.765", "Si -4.202 -6.149 17.729", "Si -3.472 -2.905 17.729", "Ni -0.033 -8.086 18.527", "Ni -2.533 -4.842 18.529", "Ni -5.073 -4.261 18.826", "Ni -2.605 -7.506 18.824", "Si -0.949 -6.195 19.609", "Si -1.624 -9.440 19.610", "Si -4.194 -7.676 20.656", "Si -3.503 -4.431 20.656", "Ni -0.088 -9.610 21.350", "Ni -2.503 -6.365 21.345", "Ni -5.132 -5.732 21.592", "Ni -2.570 -8.977 21.589", "Si -0.890 -7.673 22.374", "Si -1.702 -10.918 22.376"]}}, "run_times": ["r²SCAN relaxation of the crystal, in VASP (8 atoms): 1,353 s on 32 vCPUs (AMD EPYC).", "a search of cuts and their faces on the learned potential PET-MAD (48 atoms): 941 s on 16 vCPUs (AMD EPYC).", "r²SCAN relaxation of a slab, in VASP, 4 runs (48 atoms): 990 to 20,228 s each on 32 vCPUs (AMD EPYC, Intel Xeon).", "r²SCAN trial of moments, in VASP (48 atoms): 2,844 s on 32 vCPUs (AMD EPYC).", "r²SCAN relaxation of a slab, from a shake, in VASP (48 atoms): 6,545 s on 32 vCPUs (AMD EPYC).", "r²SCAN single point of a slab, in VASP, 4 runs (48 atoms): 675 to 6,464 s each on 32 vCPUs (AMD EPYC).", "r²SCAN single point of the closed cell, in VASP (48 atoms): 2,074 s on 32 vCPUs (AMD EPYC).", "r²SCAN single point of a partly opened cut, in VASP, 11 runs (48 atoms): 1,253 to 2,758 s each on 32 vCPUs (AMD EPYC, Intel Xeon).", "PBEsol relaxation of the crystal, in VASP (8 atoms): 310 s on 32 vCPUs (AMD EPYC).", "PBEsol single point of the closed cell, in VASP (48 atoms): 1,444 s on 32 vCPUs (AMD EPYC).", "PBEsol single point of a slab, in VASP, 2 runs (48 atoms): 1,960 to 2,421 s each on 32 vCPUs (AMD EPYC).", "PBEsol single point of a partly opened cut, in VASP (48 atoms): 1,364 s on 32 vCPUs (Intel Xeon).", "RPBE relaxation of the crystal, in VASP (8 atoms): 502 s on 32 vCPUs (AMD EPYC).", "RPBE single point of the closed cell, in VASP (48 atoms): 1,641 s on 32 vCPUs (AMD EPYC).", "RPBE single point of a slab, in VASP, 2 runs (48 atoms): 2,050 to 4,523 s each on 32 vCPUs (AMD EPYC, Intel Xeon).", "RPBE single point of a partly opened cut, in VASP (48 atoms): 2,007 s on 32 vCPUs (AMD EPYC).", "r²SCAN+rVV10 single point of the closed cell, in VASP (48 atoms): 1,537 s on 32 vCPUs (AMD EPYC).", "r²SCAN+rVV10 single point of a slab, in VASP, 2 runs (48 atoms): 1,237 to 3,057 s each on 32 vCPUs (AMD EPYC, Intel Xeon).", "r²SCAN+rVV10 single point of a partly opened cut, in VASP (48 atoms): 2,024 s on 32 vCPUs (Intel Xeon).", "r²SCAN phonons and stiffness of the unstrained crystal, in VASP (32 atoms): 7,366 s on 32 vCPUs (AMD EPYC)."]}